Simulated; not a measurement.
{"formula": "Y2TeSeS", "space_group": "C2/m", "property": "Bader charges", "method": {"name": "r²SCAN+rVV10, with Bader's analysis of the density", "program": "our DFT code", "known_error": "In our tests on over 100 crystals, our DFT code's and VASP's mean charges of an element differed by 0.01 e in the median, and by about 0.3 e at most, in perchlorates, where our DFT code's match a calculation with all the electrons."}, "notes": ["Sites are numbered by element in the order of the structure's list, and are given only where an element's atoms differ by 0.05 e or more.", "A Bader charge is not an oxidation state: in a salt it's usually smaller, and in an alloy it also counts how the atoms share the space.", "Our own script averages the atoms' charges, and gives any maximum of the density on a bond between two like atoms of a non-metal or metalloid to those atoms.", "The values leave out spin–orbit coupling.", "The remaining notes are on the crystal's structure and ground state.", "The gap in r²SCAN+rVV10 is typically 20 to 30% too narrow, by our tests."], "values": {"mean_charges_e": {"Y": 1.96, "Te": -1.29, "Se": -1.27, "S": -1.36}, "charges_of_unlike_sites_e": {"Y1": 1.93, "Y2": 1.99}, "mean_basin_volumes_Å3": {"Y": 16.0, "Te": 48.4, "Se": 31.5, "S": 32.0}}, "structure": {"cell": {"a": 16.117, "b": 4.362, "c": 11.047, "beta": 132.15}, "sites": [["Y", "4i", 0.0977, 0, 0.3656], ["Y", "4i", 0.3254, 0, 0.9352], ["Te", "4i", 0.3113, 0, 0.3704], ["Se", "4i", 0.4349, 0, 0.8121], ["S", "4i", 0.1311, 0, 0.8759]], "relaxed_in": "r²SCAN+rVV10", "starting_structure": "a calculated one from the Alexandria database"}, "ground_state": {"method": "r²SCAN+rVV10", "program": "our DFT code", "energy_above_hull_meV_per_atom": 108, "magnetic_order": "none"}, "run_times": {"this_property": ["Our DFT code, r²SCAN+rVV10 single point with Bader charges (10 atoms, 160 k-points): 12 s on 16 vCPUs (AMD EPYC)."]}}